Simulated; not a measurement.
{"formula": "MnV2O4", "space_group": "I4_1/a", "property": "surface energy and band edges", "of": {"face": "(1 1 0)", "termination": "half a plane of Mn, with 2 O at 0.96 Å beneath it as cut"}, "method": {"name": "r²SCAN+U (U = 1.7 eV on Mn and 1 eV on V) on a slab, with HSE06 for the band edges that are marked so", "program": "dft", "known_error": "Magnets with a gap are untested, and on ten faces of other crystals ionisation energies were on average 0.8 eV too low in r²SCAN and 0.4 eV off in HSE06, and up to 1.7 and 1.1 too low. No slab in those tests had a U."}, "notes": ["Those differ slightly, which adds to the error of any difference between the runs, and can by itself fail a check.", "The slab was started in the crystal's magnetic order, and no other was tried at the face.", "The band edges are the crystal's own, and leave out the face's states in the gap.", "The moments are sizes, for each element's outermost atoms, however deep those lie. Each is within a sphere whose radius is about 0.4 of its atom's shortest bond, so a change in that bond at the face changes the value by that alone.", "The cut leaves half of one plane on each side, and a face that ends in a whole plane can have very different values.", "The cut breaks 11.1 V–O (2.00 to 2.08 Å) and 5.6 Mn–O (2.04 Å) bonds per nm², for the two new faces together.", "The slab is bare and stoichiometric. A learned potential (PET-OMat) chose its cut and starting positions, from which r²SCAN+U relaxed it, with its middle held. A reconstruction may have been missed.", "The remaining notes are on the crystal's structure and ground state.", "In our tests on oxides, the gap in r²SCAN with a U missed measured ones by 0.5 eV on average, and was about as often too wide as too narrow.", "r²SCAN+U can choose the wrong magnetic order, or give one to a crystal that really has none.", "With a U, an order of the d orbitals can distort a crystal far more than it really does."], "caution": "Some of these results are doubtful; see the notes after them.", "structure": {"origin_choice": 2, "cell": {"a": 6.107, "c": 8.327}, "sites": [["Mn", "4a", 0, 0.25, 0.125], ["V", "8d", 0, 0, 0.5], ["O", "16f", 0.0083, 0.0287, 0.7401]], "relaxed_in": "r²SCAN+U (U = 1.7 eV on Mn and 1 eV on V)", "starting_structure": "a measured one from the Crystallography Open Database", "slab": {"atoms": 140, "thickness_A": 21.6, "surface_cell": {"a": 8.33, "b": 8.64, "gamma": 90.0}}}, "values": {"surface_energy_J_per_m2": 1.45, "ionisation_energy_eV": 4.16, "electron_affinity_eV": 2.81, "ionisation_energy_hse06_eV": 4.94, "electron_affinity_hse06_eV": 2.15, "gap_at_face_eV": 1.05, "filled_surface_states_above_valence_top_eV": 0.3, "tensile_surface_stress_averaged_over_directions_N_per_m": 0.7, "outer_atoms_move_out_from_slab_middle_A": {"Mn": -0.78}, "moment_within_spheres_of_topmost_atoms_μB": {"Mn": 3.95, "V": 1.46}, "their_moment_within_spheres_in_the_crystal_μB": {"Mn": 4.02, "V": 1.51}}, "ground_state": {"method": "r²SCAN+U", "program": "dft", "energy_above_hull_meV_per_atom": 0, "magnetic_order": "ferrimagnetic"}, "notes_on_the_results": {"notes": ["Relaxing forms new Mn–O bonds of 2.24 Å in place of severed ones.", "It moves Mn atoms by up to 1.2 Å, so the values are of a face that has rearranged, and may no longer end as it was cut.", "In HSE06 the crystal and the slab may have their open shells in different states, so its band edges are less sure.", "In the slab's middle, the orbitals that have a U started from the crystal's own filling. Near its faces they went on from a thinner slab's, which had started from that too. The free atoms were slightly shaken. Some or all of the outer V ions ended in another filling than the crystal's. The outer ions' other fillings weren't searched, and one may lie lower.", "Another cut of this face gives 1.46 J/m², as the mean of its two sides.", "The remaining notes are on the crystal's structure and ground state.", "The crystal's relaxation began in space group Fd-3m with 14 atoms in the primitive cell, and didn't keep that symmetry."]}, "run_times": {"this_property": ["The learned potential PET-OMat, first guess at the structure, which DFT may not use (14 atoms): 8 s on 4 vCPUs (AMD EPYC).", "The learned potential PET-OMat, screening and relaxations of candidate slabs, 3 runs (at most 96 atoms): from 2.5 min (1 face) to 4.7 min (13 faces) on 16 vCPUs (AMD EPYC), summing to 10 min.", "r²SCAN+U single point, 27 runs (spin-polarised): from 16 s (28 atoms, 54 k-points) to 32 min (140 atoms, 9 k-points, cell with vacuum) on 16 vCPUs, summing to 2.0 h.", "r²SCAN+U single point, 4 runs (spin-polarised): from 21 s (14 atoms, 80 k-points) to 62 s (28 atoms, 40 k-points) on 4 vCPUs (AMD EPYC), summing to 2.4 min.", "r²SCAN+U single point, 7 runs (spin-polarised, cell with vacuum): from 6.2 min (70 atoms, 100 k-points) to 2.1 h (140 atoms, 49 k-points) on 32 vCPUs, summing to 4.2 h.", "r²SCAN+U relaxation in a fixed cell, 15 runs (spin-polarised): from 27 s (14 atoms, 80 k-points, 6 steps) to 20 min (84 atoms, 4 k-points, cell with vacuum, 26 steps) on 16 vCPUs (AMD EPYC), summing to 99 min.", "r²SCAN+U relaxation in a fixed cell, 2 runs (spin-polarised, cell with vacuum): 14 min (140 atoms, 12 k-points, 8 steps) and 17 min (70 atoms, 49 k-points, 14 steps) on 32 vCPUs (AMD EPYC).", "r²SCAN+U single point with band energies, 3 runs (140 atoms, spin-polarised, cell with vacuum): from 11 min (9 k-points, bands at 20 k-points) to 12 min (8 k-points, bands at 22 k-points) on 16 vCPUs (AMD EPYC), summing to 35 min.", "r²SCAN+U single point with band energies (14 atoms, 4×4×4 k-mesh, bands at 1 k-point, spin-polarised): 11 s on 4 vCPUs (AMD EPYC).", "r²SCAN+U single point with band energies (140 atoms, 15 k-points, bands at 17 k-points, spin-polarised, cell with vacuum): 8.6 min on 32 vCPUs (AMD EPYC).", "HSE06 single point with band energies (14 atoms, 4×4×4 k-mesh, bands at 2 k-points, spin-polarised): 50 s on 16 vCPUs (Intel Xeon).", "HSE06 single point, with its SCF unconverged, 4 runs (84 atoms, spin-polarised, cell with vacuum): from 14 min to 27 min (both of those: 6 k-points) on 32 vCPUs (AMD EPYC), summing to 72 min.", "HSE06 single point, with its SCF unconverged (42 atoms, 16 k-points, spin-polarised, cell with vacuum): 9.6 min on 16 vCPUs (AMD EPYC).", "HSE06 single point, unfinished, 3 runs (84 atoms, spin-polarised, cell with vacuum): from 5.0 h (4 k-points) to 5.0 h (6 k-points) on 32 vCPUs, summing to 15 h.", "r²SCAN+U relaxation in a fixed cell (14 atoms, 1,400 k-points, spin-polarised, 7 steps): 48 min on 16 vCPUs (AMD EPYC).", "HSE06 single point (42 atoms, 16 k-points, spin-polarised, cell with vacuum): 4.6 h on 16 vCPUs (AMD EPYC).", "HSE06 single point (84 atoms, 4 k-points, spin-polarised, cell with vacuum): 4.3 h on 32 vCPUs (AMD EPYC).", "Together these used 973 vCPU-hours.", "These runs were for 7 cuts of its faces together."]}}